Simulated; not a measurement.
{"subject": "a clean grain boundary", "material": "TiO2 (rutile)", "boundary": "(101)[010] symmetric tilt boundary", "method": "Plane-wave PAW DFT in our DFT code, at 0 K, without vibrations or spin–orbit coupling. The cell is a periodic bicrystal of 72 atoms, with two equivalent boundaries about 15 Å apart. r²SCAN relaxed its atoms (to 0.01 eV/Å, from a shaken start in place of the program's test for saddles) and its third vector, with the other two held at r²SCAN's bulk lattice. The boundary's energy is the bicrystal's excess over the perfect crystal, on the same k-points in the plane. The work of separation is the energy to part one boundary into two faces in the same repeat, so it has no plastic work and no larger reconstruction. The faces are as the cut leaves them, and may keep part of the boundary. r²SCAN relaxed the faces on a coarser mesh, and their energy is on the bicrystal's. The values in HSE06 and PBEsol are single points on r²SCAN's structures, scaled evenly to each method's own bulk volume. The bicrystal's mesh has 16 k-points (12 in HSE06), a Gaussian smearing of 0.01 eV is extrapolated to none, and the smooth cutoff's middle is 540 eV in r²SCAN, 510 eV in HSE06 and 510 eV in PBEsol. The search for lower electronic states was on for these energies.", "search": "Potentials only proposed the structures. 3,981 trials, many with annealing, varied the grains' slide and the boundary's number of atoms, in repeats of up to 2 coincidence cells, at the crystal's own composition. Most ran on the learned potential NEP89, and the learned potential PET-MAD ranked the best. The first two searches, which were independent, did not end on the same energy. r²SCAN relaxed 3 candidates, and this is the lowest of the narrowest, or the simplest within 0.003 J/m² plus 0.7% of it. The cut is the weakest that the potential found among 20 flat and wavy ones.", "lab_check": "Too few measurements could be compared to pass or fail our energies of oxides' boundaries. The mean error of r²SCAN was 0.83 J/m² for 2 loosely measured polycrystals, MgO and Al₂O₃ (45% of their size). Two or three ordered boundaries stood for each.", "our_tests": "These are of samples from all our crystals. Of 62 boundaries searched again, about three times as long and from other seeds, 4 fell by 3 to 5% in energy and no other by over 1%. In 30, grains 1.7 times as thick changed the energy by 1.3% on average (at most 6.5%), and the excess volume by 0.03 Å (10% of its mean). Relaxing 13 again, with no symmetry and the program's own tolerances and test for saddles, left 12 within 0.5%, while one grain of the other transformed. On six, VASP's r²SCAN was within 3% of our DFT code's in the work of separation, and in the energy within 4%, or 0.003 J/m² for a twin of 0.02.", "doubts": ["Its work of separation is an upper bound, as a larger repeat or a further search may find a weaker cut.", "Some of these results are doubtful; see the notes after them."], "geometry": {"relation": "The upper grain is the lower one turned by 180° about the boundary's normal.", "disorientation_deg": 65, "lower_grain's_directions": {"x": "[010]", "y": "[-101]"}, "r²SCAN_lattice_constants_A": [4.596, 4.596, 2.953], "in_series": ["symmetric tilt about [010], at 65° (the tilt angle, which is 0° on (001))", "twins by 180° about the boundary's normal"]}, "boundary_energy_J_m2": {"r²SCAN": 0.039, "HSE06": 0.058, "PBEsol": 0.028}, "work_of_separation_J_m2": {"r²SCAN": 2.47, "HSE06": 2.22, "PBEsol": 2.27}, "agreement": "The methods agree on the sign of the boundary's energy, and span 77% of r²SCAN's value. The methods agree on the sign of the work of separation, and span 10% of r²SCAN's value.", "r²SCAN_form": {"about": "A bond joins unlike atoms within 2.48 Å, so any between like atoms go uncounted. An atom is disturbed if its nearest shells, of twelve or more atoms, lie, as a root mean square, over a tenth of the shortest bond from their places in either grain. A hole's radius is the distance from its middle to the nearest nucleus. Counts are for one boundary.", "excess_volume_A3_per_A2": -0.03, "repeat_in_coincidence_cells": 1, "repeat's_area_A2": 25.1, "the_boundary's_plane_is": "a glide plane", "disturbed_atoms_per_nm2": 39.8, "net_bonds_missing_per_nm2": 0.0, "bonds_cut_in_separation_per_nm2": 15.9, "shortest_distances_A": {"bicrystal": {"O–O": 2.54, "O–Ti": 1.86, "Ti–Ti": 2.94}, "bulk": {"O–O": 2.54, "O–Ti": 1.95, "Ti–Ti": 2.95}}, "roomiest_hole's_radius_A": {"bicrystal": 1.97, "bulk": 1.82}}, "r²SCAN_sites": {"about": "The 3 most disturbed of the boundary's unlike sites, and then the bulk's.", "columns": ["element", "height_over_the_boundary_A", "in_each_repeat", "bonds", "shortest_bond_A", "mean_bond_A", "voronoi_volume_A3", "bader_charge_e"], "rows": [["Ti", 0.0, 2, 6, 1.86, 1.97, 7.7, 2.36], ["O", 0.8, 4, 3, 1.86, 1.97, 11.6, -1.18], ["O", 1.68, 4, 3, 1.94, 1.96, 11.8, -1.2], ["Ti", "bulk", null, 6, 1.95, 1.96, 7.6, 2.38], ["O", "bulk", null, 3, 1.95, 1.96, 11.8, -1.19]]}, "band_edges_eV": {"about": "The bicrystal's levels are of its sampled k-points alone, which can miss their extremes by tenths of an eV, and a level within about 0.05 eV of an edge can't be told from it. The grains' edges are the perfect crystal's, aligned by the potentials at the atoms in their middles, and where the grains differ, the edge nearer to midgap is taken, and their offset alone narrows the cell's gap. A level beyond its edge, or a gap wider than the crystal's, comes from that sampling or the thin grains, and means only that no level was found in the gap there.", "r²SCAN": {"gap": 2.35, "the_perfect_crystal's_gap": 2.21, "highest_filled_level_over_the_valence_edge": -0.06, "lowest_empty_level_over_the_conduction_edge": 0.07}, "HSE06": {"gap": 3.54, "the_perfect_crystal's_gap": 3.41, "highest_filled_level_over_the_valence_edge": -0.06, "lowest_empty_level_over_the_conduction_edge": 0.07}, "PBEsol": {"gap": 1.98, "the_perfect_crystal's_gap": 1.86, "highest_filled_level_over_the_valence_edge": -0.06, "lowest_empty_level_over_the_conduction_edge": 0.07}}, "r²SCAN_structure": {"about": "The relaxed bicrystal, in Cartesian Å. One boundary lies at z = 14.88, and the other at about 0.", "cell": [[4.596, 0.0, 0.0], [0.0, 5.463, 0.0], [0.0, 0.0, 29.755]], "atoms": ["Ti 2.30 0.53 0.00", "Ti 0.00 3.27 0.00", "O 1.03 4.90 0.80", "O 1.27 2.16 0.80", "O 3.27 0.81 1.68", "O 3.63 3.54 1.68", "Ti 2.29 2.29 2.46", "Ti 0.01 5.02 2.46", "O 0.93 1.08 3.25", "O 1.37 3.81 3.25", "O 3.69 5.06 4.18", "O 3.21 2.33 4.18", "Ti 0.00 1.12 4.95", "Ti 2.29 3.86 4.95", "O 0.91 2.68 5.72", "O 1.39 5.42 5.72", "O 3.20 3.92 6.68", "O 3.69 1.18 6.68", "Ti 2.30 0.00 7.44", "Ti 0.00 2.73 7.44", "O 1.39 1.55 8.20", "O 0.90 4.28 8.20", "O 3.69 2.78 9.16", "O 3.20 0.05 9.16", "Ti 4.59 4.34 9.92", "Ti 2.30 1.61 9.92", "O 0.91 0.40 10.70", "O 1.39 3.13 10.70", "O 3.67 4.38 11.63", "O 3.23 1.65 11.63", "Ti 2.30 3.18 12.41", "Ti 4.59 0.44 12.41", "O 1.33 4.66 13.20", "O 0.97 1.93 13.20", "O 3.57 0.57 14.07", "O 3.33 3.30 14.07", "Ti 2.30 4.93 14.88", "Ti 0.00 2.20 14.88", "O 1.27 3.30 15.68", "O 1.03 0.57 15.68", "O 3.27 4.66 16.56", "O 3.63 1.93 16.56", "Ti 2.29 3.18 17.34", "Ti 0.01 0.44 17.34", "O 0.93 4.38 18.13", "O 1.37 1.65 18.13", "O 3.69 0.40 19.06", "O 3.21 3.13 19.06", "Ti 2.29 1.61 19.83", "Ti 0.00 4.34 19.83", "O 1.39 0.05 20.59", "O 0.91 2.78 20.59", "O 3.20 1.55 21.55", "O 3.69 4.28 21.55", "Ti 2.30 0.00 22.32", "Ti 0.00 2.73 22.32", "O 1.39 3.92 23.08", "O 0.90 1.18 23.08", "O 3.20 5.42 24.04", "O 3.69 2.68 24.04", "Ti 2.30 3.86 24.80", "Ti 4.59 1.12 24.80", "O 0.91 5.06 25.58", "O 1.39 2.33 25.58", "O 3.67 1.08 26.51", "O 3.23 3.81 26.51", "Ti 2.30 2.29 27.29", "Ti 4.59 5.02 27.29", "O 1.33 0.81 28.08", "O 0.97 3.54 28.08", "O 3.33 2.16 28.95", "O 3.57 4.90 28.95"]}, "notes_on_the_results": {"doubts": ["In our r²SCAN runs a stack of (101) twins, which is the α-PbO₂ structure, lies below rutile, so a boundary can gain by growing it.", "Wider candidates, which are slabs of another structure, were set aside, though one fell below the perfect crystal."]}, "run_times": ["search for the boundary's low forms, on the learned potential NEP89 (in LAMMPS) and the learned potential PET-MAD, 4 runs: 593 to 1,095 s each on 16 vCPUs (AMD EPYC, Intel Xeon).", "r²SCAN relaxation of the bulk, in our DFT code (6 atoms): 9 s on 16 vCPUs (AMD EPYC).", "r²SCAN relaxation of one form of the boundary, with single points of it and of the perfect crystal, in our DFT code, 3 runs (72 to 90 atoms): 45 to 86 s each on 16 vCPUs (AMD EPYC).", "r²SCAN single points of the bicrystal and the perfect crystal, in our DFT code (72 atoms): 82 s on 16 vCPUs (AMD EPYC).", "search for the weakest cut, on the learned potential PET-MAD (72 atoms): 101 s on 16 vCPUs (AMD EPYC).", "r²SCAN relaxation and single point of the cleaved cell, in our DFT code (72 atoms): 177 s on 16 vCPUs (AMD EPYC).", "HSE06 relaxation of the bulk, in our DFT code (6 atoms): 50 s on 16 vCPUs (AMD EPYC).", "HSE06 single points of the bicrystal and the perfect crystal, in our DFT code (72 atoms): 54 s on one H200.", "HSE06 single point of the cleaved cell, in our DFT code (72 atoms): 37 s on one H200.", "PBEsol relaxation of the bulk, in our DFT code (6 atoms): 7 s on 16 vCPUs (AMD EPYC).", "PBEsol single points of the bicrystal and the perfect crystal, in our DFT code (72 atoms): 52 s on 16 vCPUs (AMD EPYC).", "PBEsol single point of the cleaved cell, in our DFT code (72 atoms): 42 s on 16 vCPUs (AMD EPYC)."]}